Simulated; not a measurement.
{"formula": "CsNb(PO4)2", "space_group": "C2/m", "property": "surface energy and band edges", "of": {"face": "(0 0 1)", "termination": "half a plane of Cs, with O at 1.30 Å beneath it as cut"}, "method": {"name": "r²SCAN on a slab, with HSE06 for the band edges that are marked so", "program": "dft", "known_error": "In our tests on ten faces, ionisation energies were on average 0.4 eV off in HSE06 and 0.8 in r²SCAN, and up to 1.1 and 1.7 too low (MgO), and seven faces' affinities 0.3 and 0.4 eV off on average, and up to 0.9 and 1.2; the surface energy is untested."}, "notes": ["The cut leaves half of one plane on each side, and a face that ends in a whole plane can have very different values.", "The cut breaks 21.8 Cs–O (3.17 to 3.42 Å) bonds per nm², for the two new faces together.", "The slab is bare and stoichiometric. A learned potential (PET-OMat) chose its cut and starting positions, from which r²SCAN relaxed it, with its middle held. A reconstruction may have been missed.", "The remaining notes are on the crystal's structure and ground state.", "In a wide-gap oxide of Ti, V, Nb, Ta, Mo or W, the gap in r²SCAN is typically 0 to 15% below the measured edge of absorption, by our tests."], "structure": {"cell": {"a": 8.737, "b": 5.26, "c": 8.863, "beta": 93.48}, "sites": [["Cs", "2a", 0, 0, 0], ["Nb", "2c", 0, 0, 0.5], ["P", "4i", 0.3569, 0, 0.6924], ["O", "4i", 0.2114, 0, 0.5811], ["O", "4i", 0.322, 0, 0.8535], ["O", "8j", 0.0482, 0.264, 0.3517]], "relaxed_in": "r²SCAN", "starting_structure": "a measured one from the Crystallography Open Database", "slab": {"atoms": 72, "thickness_A": 26.5, "surface_cell": {"a": 5.26, "b": 8.74, "gamma": 90.0}}}, "values": {"surface_energy_J_per_m2": 0.25, "ionisation_energy_eV": 5.82, "electron_affinity_eV": 2.63, "ionisation_energy_hse06_eV": 6.67, "electron_affinity_hse06_eV": 2.41, "gap_at_face_eV": 3.19, "tensile_surface_stress_averaged_over_directions_N_per_m": -0.3, "outer_atoms_move_out_from_slab_middle_A": {"Cs": -0.33}}, "ground_state": {"method": "r²SCAN", "program": "dft", "energy_above_hull_meV_per_atom": 0, "magnetic_order": "none"}, "run_times": {"this_property": ["The learned potential PET-OMat, first guess at the structure, which DFT may not use (12 atoms): 12 s on 4 vCPUs (AMD EPYC).", "The learned potential PET-OMat, screening and relaxations of candidate slabs, 3 runs (at most 128 atoms): from 2.1 min (1 face) to 11 min (12 faces) on 16 vCPUs (AMD EPYC), summing to 16 min.", "r²SCAN relaxation in a fixed cell, 6 runs (8 k-points, cell with vacuum): from 29 s (48 atoms, 9 steps) to 1.8 min (72 atoms, 9 steps) on 16 vCPUs (Intel Xeon), summing to 7.2 min.", "r²SCAN single point, 8 runs (cell with vacuum): from 12 s (48 atoms, 3 k-points) to 45 s (72 atoms, 12 k-points) on 16 vCPUs, summing to 4.1 min.", "r²SCAN single point, 4 runs: from 7 s (12 atoms, 64 k-points) to 49 s (48 atoms, 3 k-points, cell with vacuum) on 4 vCPUs, summing to 96 s.", "r²SCAN single point with band energies, 3 runs (72 atoms, cell with vacuum): from 85 s (8 k-points, bands at 22 k-points) to 1.9 min (8 k-points, bands at 18 k-points) on 16 vCPUs (Intel Xeon), summing to 5.1 min.", "r²SCAN single point with band energies, 2 runs (12 atoms, bands at 1 k-point): 9 s (30 k-points) and 9 s (32 k-points) on 4 vCPUs (Intel Xeon).", "HSE06 single point with band energies (12 atoms, 30 k-points, bands at 3 k-points): 15 s on 16 vCPUs (Intel Xeon).", "HSE06 single point, 3 runs (48 atoms, cell with vacuum): from 69 s (3 k-points) to 1.9 min (6 k-points) on 16 vCPUs (Intel Xeon), summing to 4.2 min.", "Together these used 10 vCPU-hours.", "These runs were for 3 cuts of its faces together."]}}